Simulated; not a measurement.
{"title": "H₂O replacing H on (*Ge)₂(*GeH)GeH, on Ge(100)-(2×1), with one H on each dimer atom", "sort": "exchange of an end group", "process": "chemical etching, by neutral molecules or atoms in a vacuum, with no ions, light or solvent", "equation": "(*Ge)₂(*GeH)GeH + H₂O(g) → (*Ge)₂(*GeH)Ge(OH) + H₂(g)", "notation": "A star marks an atom that is bound to the rest of the solid, a dot a dangling bond, and (g) one molecule or atom in the gas.", "surface": "Ge(100)-(2×1), with one H on each dimer atom.", "molecules": ["H₂O, water"], "series": [{"series": "A molecule breaks one of a surface atom's bonds (the proton's relay: none; the surface: Ge(100)-(2×1), with one H on each dimer atom; the site: 1; the bond: to H; the atom's end groups: H; the atom's bonds to the solid: 3)", "what_changes": "the etchant", "here": "H₂O"}, {"series": "A molecule breaks one of a surface atom's bonds (the etchant: H₂O; the surface: Ge(100)-(2×1), with one H on each dimer atom; the site: 1; the bond: to H; the atom's end groups: H; the atom's bonds to the solid: 3)", "what_changes": "the proton's relay", "here": "none"}, {"series": "A molecule breaks one of a surface atom's bonds (the etchant: H₂O; the proton's relay: none; the atom's end groups: H; the atom's bonds to the solid: 3; the kind of bond: an end group's)", "what_changes": "the surface and its site", "here": "Ge(100)-(2×1), with one H on each dimer atom; site 1; (*Ge)₂(*GeH)GeH; bond to H"}], "method": {"slab": "The slab was cut from the bulk crystal, with 7 atomic layers and an H-capped back. The lowest 2 layers and their H are held. For this record DFT relaxed all but the 32 held atoms of the slab's 80 (Ge₅₆H₂₄), in a periodic cell of 11.31 by 11.31 Å at 90° (1.28 nm²) that is 25 Å high. The cell's sides and the held atoms' places were set beforehand, with our DFT code, another plane-wave PAW code.", "dft": "Plane-wave PAW DFT in VASP 6.6.1, with a cutoff of 500 eV, a 2×2 mesh of k-points shifted from Γ by 0.5 and 0.5 of a step, Gaussian smearing of 0.01 eV and a dipole correction. Each gas is one molecule in a box, at the same cutoff. The PAW datasets are VASP's Ge_GW, Ge_d, H_GW and O_GW_new, whose projectors are applied in real space on slabs. Of an element's two, the one with the d shell as valence is for its atoms in the bonds that the search named, those that leave, those bound to N, O or F before the step, and a gas's. Structures were converged on r²SCAN+rVV10's own forces, to 0.03 eV/Å unless a doubt says otherwise, by our optimiser, in which a learned potential only chooses the next point. Each energy is then a single point from a fresh start, with its total moment held at a whole number. Where a closed shell on a slab had orbitals that polarise easily, or a narrow gap, a start with opposed moments was tried too, and a triplet if that won, if the gap was narrow or, in r²SCAN+rVV10, if one atom had filled and empty levels close together. A molecule with a small gap was tried at other total moments. Other methods began from r²SCAN+rVV10's moments, and on a slab kept an open shell's total. The lowest state is given, and that search can miss a lower one. The values in HSE06-D3(BJ), rev-vdW-DF2 and RPBE are such single points on r²SCAN+rVV10's structures, and not those methods' own minima or saddles. RPBE has no dispersion term, so can put a state that dispersion binds, as it does a large adsorbed molecule, far too high. Short launches in RPBE start each run, seed its spins, and print the charges of r²SCAN+rVV10's orbitals, which they then hold still. Their energies and forces, of which VASP can warn, aren't used. HSE06's exact exchange is on VASP's coarser grid (PRECFOCK = Fast), which by an estimate puts about 1% of such cases off by 0.02 to 0.05 eV, or over 10% of a small value.", "search": "Paths were searched with the potential PET-MAD (PET-MAD-S 1.6, learned from r²SCAN without spin), with D3(BJ) added. From 1 choice of reacting atoms it relaxed 112 poses with the bonds half made, tried to climb from 16 of them to saddles, and drove the bonds from 10 other starts, and found 26 paths, repeats included. 4 of the lowest paths were then tried in DFT. The record gives one that runs downhill from the gas if there is one, and otherwise the lowest, preferring those without side reactions. Each saddle has a negative curvature in DFT, and was followed down on both sides. A lower path, or another reaction altogether, may exist. Any barrier between the gas and the path's start wasn't searched for in DFT. Beside those counts, a second search from 40 new starts, with another learned potential, offered DFT two further paths. The lowest product was also sought by a second search, from new starts.", "clusters": "A value “on a cluster” is the slab's in HSE06-D3(BJ), plus the named method's less HSE06-D3(BJ)'s on H12Ge4O, which is cut from each structure around the reacting atoms, with H on its 8 cut bonds. A gas is its own cluster. Those runs are PySCF's, all-electron and scalar-relativistic (X2C), with density fitting and no counterpoise correction. The functionals are in x2c-TZVPPall with added diffuse functions, and the VV10 and rVV10 terms are evaluated on densities that were converged without them. CCSD(T) is on restricted Hartree–Fock orbitals in x2c-TZVPPall, with a frozen core, and without the empty natural orbitals that MP2 and HSE06 hardly fill. MP2 adds those orbitals and the step to x2c-QZVPPall with diffuse functions, without extrapolating. Whatever the cluster leaves out, such as most of a molecule's binding by dispersion, stays the hybrid's. As a test of the cut, the change from r²SCAN+rVV10 to HSE06-D3(BJ) in the barrier differs by 0.01 eV between cluster and slab, or 0% of that value. In six steps of deposition, ωB97M-V's values on a cluster lay a mean 0.07 eV (6%) from its values on the whole slab in our DFT code, mostly binding more, and 0.19 eV (25%) for one adsorption.", "zero_point_terms": "They are harmonic, from the vibrations of 9 atoms at and around the reacting bonds, with all the others held. DFT's are from central differences of 0.03 Å, which soften the turning of an X–H, so that a free H₂'s or HF's reads up to about 200i cm⁻¹. "}, "known_errors": ["Where 17 saddles from the same search were set against experiments, mostly for small molecules on silicon and metals, r²SCAN+rVV10's energy from the gas was off by 0.38 eV on average (70% of their mean size), and too low in 16. Against seven measured activation energies of eliminations from silanes, halodisilanes and germanes in the gas, r²SCAN+rVV10 with zero-point terms was off by 0.18 eV on average (8%), and missed our mark on the changes between like reactions (0.28 eV off, or about 100% of their mean size). On those molecules ωB97M-V (7%) and CCSD(T) (5%) met our marks. The highest step of one atom's removal didn't predict the measured activation energies of eight whole etches of Si and SiO₂, and missed our mark. Three of those, all by halogens or their atoms, had a stage for which no path to a stable product was found, and the other five were off by 0.8 eV on average (about 80%). These checks, and any counts of repeated searches, are from calculations in our DFT code, another code. The quickest 26 of 28 steps that were searched afresh in both codes had the same sort of outcome, though in one a search found only a part of the path. Their r²SCAN+rVV10 barriers and other energies differed by a mean 0.018 eV (under 2%), and by at most 0.05 eV but for two reaction energies (0.13 and 0.28 eV), whose searches probably found different products. The other 2 weren't compared.", "In a random 44 steps with a whole barrier, a harder search from another seed moved that by a mean 0.04 eV (3%), and lowered no highest saddle by over 0.05 eV, but in two it found only a barrier 0.3 or 0.5 eV (5 or 48%) higher. Of eight with a partial or stray path, it lowered one by 1.05 eV (75% of those barriers' mean). Of 11 with no barrier, it gave a saddle in one. ", "Energies are electronic ones, extrapolated to no smearing, with no zero-point, thermal or entropy terms and no spin–orbit coupling. They hold for this slab and coverage, and the slab's size wasn't varied for this case."], "reacting_bonds": {"mechanism_searched": "The reacting Ge atom gains OH, and the H atom from which it parts gains H.", "site_and_mechanism": "directly", "bonds_to_form": ["Ge49–O81", "H73–H82"], "bonds_to_break": ["O81–H82", "Ge49–H73"]}, "outcome": "One saddle was found on the path.", "values": [{"quantity": "barrier", "definition": "The energy of the saddle less that of the path's start.", "eV": {"r²SCAN+rVV10": 1.86, "CCSD(T) on a cluster": 2.2, "HSE06-D3(BJ)": 1.96, "rev-vdW-DF2": 1.73, "RPBE": 1.77, "ωB97M-V on a cluster": 2.09}, "agreement": "The slab's 3 methods with dispersion span 0.23 eV, or 12% of r²SCAN+rVV10's value.", "zero_point_term_to_add_eV": {"r²SCAN+rVV10": -0.11}}, {"quantity": "saddle's energy from the gas", "definition": "The energy of the saddle less that of the reactants apart. It's negative where the saddle lies below the gas's level.", "eV": {"r²SCAN+rVV10": 1.59, "CCSD(T) on a cluster": 1.99, "HSE06-D3(BJ)": 1.72, "rev-vdW-DF2": 1.49, "RPBE": 1.85, "ωB97M-V on a cluster": 1.86}, "agreement": "The slab's 3 methods with dispersion agree on the sign, and span 0.23 eV, or 14% of r²SCAN+rVV10's value. RPBE, without dispersion, has the same sign as r²SCAN+rVV10.", "zero_point_term_to_add_eV": {"r²SCAN+rVV10": -0.07}}, {"quantity": "reverse barrier", "definition": "The energy of the saddle less that of the path's end.", "eV": {"r²SCAN+rVV10": 1.66, "CCSD(T) on a cluster": 1.97, "HSE06-D3(BJ)": 1.68, "rev-vdW-DF2": 1.6, "RPBE": 1.72, "ωB97M-V on a cluster": 1.85}, "agreement": "The slab's 3 methods with dispersion span 0.08 eV, or 5% of r²SCAN+rVV10's value.", "zero_point_term_to_add_eV": {"r²SCAN+rVV10": 0.02}}, {"quantity": "largest rise", "definition": "Each method's own largest rise from one state to a later one, between the reactants and the products, among the states that it calculated. In r²SCAN+rVV10 it's from the path's start to the saddle.", "eV": {"r²SCAN+rVV10": 1.86, "CCSD(T) on a cluster": 2.2, "HSE06-D3(BJ)": 1.96, "rev-vdW-DF2": 1.73, "RPBE": 1.85, "ωB97M-V on a cluster": 2.09}, "agreement": "The slab's 3 methods with dispersion span 0.23 eV, or 12% of r²SCAN+rVV10's value.", "zero_point_term_to_add_eV": {"r²SCAN+rVV10": -0.11}}, {"quantity": "adsorption energy", "definition": "The energy of the path's start less that of the reactants apart. It's negative where the gas binds, before it reacts. Only places near the reacting sites were searched.", "eV": {"r²SCAN+rVV10": -0.26, "CCSD(T) on a cluster": -0.21, "HSE06-D3(BJ)": -0.24, "rev-vdW-DF2": -0.24, "RPBE": 0.08, "ωB97M-V on a cluster": -0.23}, "agreement": "The slab's 3 methods with dispersion agree on the sign, and span 0.02 eV, or 8% of r²SCAN+rVV10's value. RPBE, without dispersion, has the opposite sign to r²SCAN+rVV10.", "zero_point_term_to_add_eV": {"r²SCAN+rVV10": 0.04}}, {"quantity": "reaction energy", "definition": "The energy of the products apart less that of the reactants apart. It's negative where the step releases energy. The surface after was relaxed from this path's end, and may not be in its lowest form.", "eV": {"r²SCAN+rVV10": -0.01, "CCSD(T) on a cluster": 0.08, "HSE06-D3(BJ)": 0.12, "rev-vdW-DF2": -0.04, "RPBE": 0.1, "ωB97M-V on a cluster": 0.08}, "agreement": "The slab's 3 methods with dispersion disagree on the sign, and span 0.16 eV.", "zero_point_term_to_add_eV": {"r²SCAN+rVV10": -0.15}}, {"quantity": "reaction energy before anything leaves", "definition": "The energy of the path's end less that of the reactants apart.", "eV": {"r²SCAN+rVV10": -0.06, "CCSD(T) on a cluster": 0.02, "HSE06-D3(BJ)": 0.04, "rev-vdW-DF2": -0.11, "RPBE": 0.13, "ωB97M-V on a cluster": 0.01}, "agreement": "The slab's 3 methods with dispersion disagree on the sign, and span 0.15 eV. RPBE, without dispersion, has the opposite sign to r²SCAN+rVV10.", "zero_point_term_to_add_eV": {"r²SCAN+rVV10": -0.09}}, {"quantity": "desorption energy of what leaves", "definition": "The energy of the products apart less that of the path's end. It includes the surface's relaxation afterwards, and no barrier to it was searched for.", "eV": {"r²SCAN+rVV10": 0.06, "CCSD(T) on a cluster": 0.07, "HSE06-D3(BJ)": 0.08, "rev-vdW-DF2": 0.07, "RPBE": -0.03, "ωB97M-V on a cluster": 0.07}, "agreement": "The slab's 3 methods with dispersion agree on the sign, and span 0.02 eV.", "zero_point_term_to_add_eV": {"r²SCAN+rVV10": -0.06}}], "rate_constants": {"about": "log₁₀ of rates in s⁻¹ over one saddle at one site, by harmonic transition-state theory. Each takes its method's energies, and r²SCAN+rVV10's quantum vibrations of the atoms that the zero-point terms cover, with those under 50 cm⁻¹ raised to that. The spread is that of the methods with dispersion. It isn't the whole error, since tunnelling, other paths, anharmonic motion and the other atoms' entropy are left out. None is given where a barrier is too low for the theory, or from a molecule that the method binds by under 3kT. They haven't been checked against measurements, and aren't rates of growth or etching.", "tables": [{"of": "From the gas over the saddle. It's for a free site and an ideal gas at 1 Torr, and holds while adsorbed molecules mostly desorb again. None is given where they would mostly fill the site.", "rates": [{"celsius": 25, "log10_per_second": {"r²SCAN+rVV10": -22.8, "CCSD(T) on a cluster": -29.4, "HSE06-D3(BJ)": -24.9, "rev-vdW-DF2": -21.1, "RPBE": -27.1, "ωB97M-V on a cluster": -27.2}, "spread_in_decades": 8.3}, {"celsius": 250, "log10_per_second": {"r²SCAN+rVV10": -11.8, "CCSD(T) on a cluster": -15.6, "HSE06-D3(BJ)": -13.0, "rev-vdW-DF2": -10.8, "RPBE": -14.2, "ωB97M-V on a cluster": -14.3}, "spread_in_decades": 4.8}, {"celsius": 600, "log10_per_second": {"r²SCAN+rVV10": -5.7, "CCSD(T) on a cluster": -8.0, "HSE06-D3(BJ)": -6.5, "rev-vdW-DF2": -5.2, "RPBE": -7.2, "ωB97M-V on a cluster": -7.3}, "spread_in_decades": 2.8}]}, {"of": "From the path's start over the saddle. The molecule can desorb instead, so this doesn't rank gases by how readily they react.", "rates": [{"celsius": 25, "log10_per_second": {"r²SCAN+rVV10": -17.9, "CCSD(T) on a cluster": -23.7, "HSE06-D3(BJ)": -19.5, "rev-vdW-DF2": -15.7, "RPBE": null, "ωB97M-V on a cluster": -21.7}, "spread_in_decades": 8.0}, {"celsius": 250, "log10_per_second": {"r²SCAN+rVV10": -5.4, "CCSD(T) on a cluster": -8.7, "HSE06-D3(BJ)": -6.3, "rev-vdW-DF2": -4.1, "RPBE": null, "ωB97M-V on a cluster": -7.6}, "spread_in_decades": 4.6}]}]}, "notes": ["A separate search over sites and conformers found no product of this equation alone that lies more than 0.05 eV below this path's."], "states": {"about": "All of these are r²SCAN+rVV10's, unless a key names another method. An atom's number is its place in the cell, and a bonded neighbour is any atom within about 1.3 times the sum of the covalent radii, which at a saddle can be a mere contact. Energies count from the surface before the step, with any arriving gas far away. An imaginary wavenumber is from DFT's curvature along a direction that the optimiser's model gave, so its size is roughly a lower limit. Stiff vibrations are the harmonic ones above 1300 cm⁻¹, of the atoms around the reacting bonds alone. A slab's gap and edges are those of the whole thin slab at its k-points, surface states and underside included, so they aren't the material's own. Those points omit Γ, so they can overstate even the slab's gap, and serve only to compare states. Where a molecule has no bound empty level, its LUMO is a state of its box. The dipole is the whole cell's, and is positive where its positive end is on top. Bader's charges are left out where their basins were doubtful, and on a slab with covalent bonds between like atoms, where their signs can mislead. Hirshfeld's are on another scale, and are usually several times smaller. ", "in_order": [{"state": "the surface before the step", "is": "a minimum", "lengths_Å": {"Ge49–H73": 1.54}, "stiff_vibrations_per_cm": [2051, 2076], "bonded_neighbours_Å": {"Ge49": "H73 1.54, Ge42 2.45, Ge41 2.45, Ge52 2.50", "H73": "Ge49 1.54"}, "hirshfeld_charges_e": {"Ge49": 0.06, "H73": -0.06}, "gap_eV": {"r²SCAN+rVV10": 1.38, "HSE06-D3(BJ)": 1.74}, "band_edges_from_the_vacuum_eV": {"r²SCAN+rVV10": {"highest_filled": -4.92, "lowest_empty": -3.54}, "HSE06-D3(BJ)": {"highest_filled": -5.12, "lowest_empty": -3.38}}, "dipole_e_Å": -0.02}, {"state": "the arriving gas", "is": "a molecule of H₂O", "lengths_Å": {"O81–H82": 0.96}, "stiff_vibrations_per_cm": [1629, 3778, 3882], "bonded_neighbours_Å": {"O81": "H82 0.96, H83 0.96", "H82": "O81 0.96"}, "hirshfeld_charges_e": {"O81": -0.31, "H82": 0.15}, "homo_lumo_gap_eV": {"r²SCAN+rVV10": 7.19, "HSE06-D3(BJ)": 7.95}}, {"state": "the path's start", "is": "a minimum", "energy_eV": -0.26, "lengths_Å": {"Ge49–O81": 3.76, "H73–H82": 2.12, "O81–H82": 0.97, "Ge49–H73": 1.55}, "stiff_vibrations_per_cm": [1626, 1994, 2075, 3721, 3817], "bonded_neighbours_Å": {"Ge49": "H73 1.55, Ge41 2.45, Ge42 2.45, Ge52 2.50", "H73": "Ge49 1.55", "O81": "H83 0.96, H82 0.97", "H82": "O81 0.97"}, "hirshfeld_charges_e": {"Ge49": 0.06, "H73": -0.07, "O81": -0.27, "H82": 0.13}, "gap_eV": {"r²SCAN+rVV10": 1.38, "HSE06-D3(BJ)": 1.74}, "dipole_e_Å": 0.03}, {"state": "the saddle", "is": "a saddle", "energy_eV": 1.59, "lengths_Å": {"Ge49–O81": 2.06, "H73–H82": 1.07, "O81–H82": 1.19, "Ge49–H73": 1.95}, "angles_deg": {"H82–O81–Ge49": 72, "H73–Ge49–O81": 65, "O81–H82–H73": 144, "Ge49–H73–H82": 79}, "imaginary_wavenumber_per_cm": 1319, "stiff_vibrations_per_cm": [1343, 1540, 1718, 2080, 3708], "bonded_neighbours_Å": {"Ge49": "H73 1.95, O81 2.06, Ge42 2.45, Ge41 2.50, Ge52 2.52", "H73": "Ge49 1.95", "O81": "H83 0.97, H82 1.19, Ge49 2.06", "H82": "O81 1.19"}, "hirshfeld_charges_e": {"Ge49": 0.16, "H73": -0.11, "O81": -0.23, "H82": 0.05}, "gap_eV": {"r²SCAN+rVV10": 1.37, "HSE06-D3(BJ)": 1.73}, "dipole_e_Å": 0.03}, {"state": "the path's end", "is": "a minimum", "energy_eV": -0.06, "lengths_Å": {"Ge49–O81": 1.81, "H73–H82": 0.75, "O81–H82": 2.59, "Ge49–H73": 4.02}, "stiff_vibrations_per_cm": [2078, 3780, 4329], "bonded_neighbours_Å": {"Ge49": "O81 1.81, Ge42 2.45, Ge41 2.46, Ge52 2.52", "H73": "H82 0.75", "O81": "H83 0.96, Ge49 1.81", "H82": "H73 0.75"}, "hirshfeld_charges_e": {"Ge49": 0.17, "H73": -0.01, "O81": -0.31, "H82": -0.01}, "gap_eV": {"r²SCAN+rVV10": 1.39, "HSE06-D3(BJ)": 1.75}, "dipole_e_Å": -0.05}, {"state": "the surface after the step", "is": "a minimum", "lengths_Å": {"Ge49–O81": 1.8}, "stiff_vibrations_per_cm": [2073, 3781], "bonded_neighbours_Å": {"Ge49": "O81 1.80, Ge42 2.45, Ge41 2.46, Ge52 2.52", "O81": "H83 0.96, Ge49 1.80"}, "hirshfeld_charges_e": {"Ge49": 0.17, "O81": -0.32}, "gap_eV": {"r²SCAN+rVV10": 1.39, "HSE06-D3(BJ)": 1.75}, "band_edges_from_the_vacuum_eV": {"r²SCAN+rVV10": {"highest_filled": -4.95, "lowest_empty": -3.56}, "HSE06-D3(BJ)": {"highest_filled": -5.14, "lowest_empty": -3.39}}, "dipole_e_Å": -0.04}, {"state": "the leaving gas", "is": "a molecule of H₂", "lengths_Å": {"H73–H82": 0.74}, "stiff_vibrations_per_cm": [4380], "bonded_neighbours_Å": {"H73": "H82 0.74", "H82": "H73 0.74"}, "hirshfeld_charges_e": {"H73": 0.0, "H82": 0.0}, "homo_lumo_gap_eV": {"r²SCAN+rVV10": 10.86, "HSE06-D3(BJ)": 11.46}}]}, "structures": {"about": "Positions in Å of the reacting groups and the atoms that hold them, with the vacuum along +z. The minima and saddles are r²SCAN+rVV10's. The slab is periodic in its plane, so two bonded atoms may be printed a cell apart.", "the path's start": "Ge41 4.32 4.16 14.02; Ge42 7.16 7.00 14.02; Ge49 6.20 5.12 15.26; Ge52 7.96 3.35 15.28; H73 5.82 5.50 16.72; O81 2.77 5.73 16.69; H82 3.72 5.73 16.85; H83 2.49 4.84 16.91", "the saddle": "Ge41 4.35 4.19 14.04; Ge42 7.17 7.04 14.00; Ge49 6.27 5.16 15.30; Ge52 7.98 3.31 15.29; H73 7.19 5.76 16.91; O81 5.05 5.73 16.85; H82 6.18 5.81 17.22; H83 4.57 4.99 17.25", "the path's end": "Ge41 4.31 4.15 14.01; Ge42 7.16 7.00 14.03; Ge49 6.19 5.12 15.26; Ge52 7.97 3.34 15.29; H73 8.77 5.70 18.29; O81 5.75 5.68 16.92; H82 8.06 5.78 18.10; H83 5.27 5.00 17.41"}, "run_times": ["search for the step's paths with the learned potential PET-MAD and D3(BJ) (83 atoms): 736 s on 16 vCPUs (AMD EPYC).", "starts for a second search with the learned potential PET-MAD and D3(BJ) (83 atoms): 240 s on 8 vCPUs (AMD EPYC).", "searches for saddles and their ends with a learned potential, and not DFT (83 atoms): 51 s on one shared H100.", "single points on a second search's paths with the learned potential PET-MAD and D3(BJ) (83 atoms): 42 s on 4 vCPUs (AMD EPYC).", "search for the lowest product with the learned potential PET-MAD and D3(BJ) (83 atoms): 135 s on 16 vCPUs (AMD EPYC).", "first guesses at the step's saddles with the learned potential PET-MAD and D3(BJ) (83 atoms): 176 s on 16 vCPUs (AMD EPYC).", "relaxations with a learned potential, and not DFT (81 atoms): 16 s on one shared H100.", "checks of the proposed structures with the learned potential PET-MAD and D3(BJ) (83 atoms): 27 s on 8 vCPUs (AMD EPYC).", "single points of a molecule or a capped cluster in HSE06-D3(BJ), ωB97M-V, r²SCAN+rVV10, in a triple-zeta basis, in PySCF, 7 runs (2 to 17 atoms): 5 to 128 s each on 8 vCPUs (AMD EPYC).", "CCSD(T) of a molecule or a capped cluster in a triple-zeta basis, with MP2 in a quadruple-zeta one, in PySCF, 5 runs (14 to 17 atoms): 380 to 1,335 s each on 16 vCPUs (AMD EPYC, Intel Xeon).", "CCSD(T) of a molecule or a capped cluster in a triple-zeta basis, with MP2 in a quadruple-zeta one, in PySCF, 2 runs (2 to 3 atoms): 4 to 6 s each on 8 vCPUs (AMD EPYC)."]}